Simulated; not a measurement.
{"formula": "Cu2MnGaSe4", "space_group": "I-4", "property": "Bader charges", "method": {"name": "r²SCAN, with Bader's analysis of the density", "program": "our DFT code", "known_error": "In our tests on over 100 crystals, our DFT code's and VASP's mean charges of an element differed by 0.01 e in the median, and by about 0.3 e at most, in perchlorates, where our DFT code's match a calculation with all the electrons."}, "notes": ["A Bader charge is not an oxidation state: in a salt it's usually smaller, and in an alloy it also counts how the atoms share the space.", "Our own script averages the atoms' charges, and gives any maximum of the density on a bond between two like atoms of a non-metal or metalloid to those atoms.", "Electrons between the atoms, as in an electride, count as an atom's unless the density has a maximum there.", "The remaining notes are on the crystal's structure and ground state.", "Without a U, r²SCAN can turn an insulating sulfide or selenide with moments into a metal, as r²SCAN did GaV₄S₈ in our tests, though most such metals had no gap in HSE06 either.", "r²SCAN can give a metal moments that are too large, or that the real one lacks, and can choose the wrong order."], "caution": "The crystal's structure or ground state is in some doubt; see the notes after the results.", "structure": {"cell": {"a": 5.594, "c": 11.277}, "sites": [["Cu", "2a", 0, 0, 0], ["Cu", "2c", 0, 0.5, 0.25], ["Mn", "2b", 0, 0, 0.5], ["Ga", "2d", 0, 0.5, 0.75], ["Se", "8g", 0.2413, 0.2446, 0.1272]], "relaxed_in": "r²SCAN", "starting_structure": "a calculated one from the Materials Project"}, "values": {"mean_charges_e": {"Cu": 0.47, "Mn": 1.11, "Ga": 1.06, "Se": -0.78}, "mean_basin_volumes_Å3": {"Cu": 14.9, "Mn": 14.7, "Ga": 14.7, "Se": 29.3}}, "ground_state": {"method": "r²SCAN", "program": "our DFT code", "energy_above_hull_meV_per_atom": 11, "magnetic_order": "ferromagnetic"}, "notes_on_the_results": {"notes": ["The remaining notes are on the crystal's structure and ground state.", "The Mn ions lie on a symmetry axis and, by a rough count from the net moment, may have their d level partly filled. Uniform strains that split it led to no clearly lower state, but no run started from a Jahn–Teller distortion that alternates from ion to ion. So r²SCAN could have missed a gap that needs such a distortion, or an order of the orbitals or charges."]}, "run_times": {"this_property": ["Our DFT code, r²SCAN single point with Bader charges (8 atoms, 600 k-points, spin-polarised): 63 s on 16 vCPUs (AMD EPYC)."]}}